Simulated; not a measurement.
{"formula": "CeCo2CmO6", "space_group": "P2_1", "property": "relaxed structure and formation energy", "method": {"name": "r²SCAN+U (U = 1 eV on Ce and 2.3 eV on Co)", "program": "dft", "known_error": "On oxides and halides of Ce and uranium in our tests, it missed measured formation enthalpies by 0.04 eV per atom on average."}, "notes": ["DFT took every step of the relaxation. No distortion of lower symmetry was looked for, except any that an order of spins or orbitals brings, so the crystal may be unstable against one.", "The values with spin–orbit coupling rest on a further run, with no atom moved and the spins started along c. All the others leave it out.", "The hull is built from a list of measured and predicted phases of these elements, in the same method. Most of those were relaxed by a learned potential and then loosely by DFT, which in a few left the potential's cell as it was.", "The energies of the metals with a U, and of O₂, F₂ and Cl₂, each have a shift that is fitted to measured formation enthalpies.", "The density takes Cm's mass number as 247.", "A label such as Co1 counts that element's sites, in the structure's order.", "The crystal's relaxation began in space group Pmc2_1 with 20 atoms in the primitive cell, and didn't keep that symmetry.", "Nearly all the compounds of Cm from which the hull is built are copies of like elements' compounds, so a missing competing phase is likelier than usual.", "Curium has no stable isotope, so this crystal is radioactive.", "The formation energy isn't corrected for spin–orbit coupling.", "In our tests on oxides, the gap in r²SCAN with a U missed measured ones by 0.5 eV on average, and was about as often too wide as too narrow.", "With spin–orbit coupling a gap in r²SCAN+U is usually too narrow, so it needn't be nearer the real one than the gap without.", "r²SCAN+U can choose the wrong magnetic order, or give one to a crystal that really has none.", "With a U, an order of the d orbitals can distort a crystal far more than it really does."], "caution": "Some of these results are doubtful; see the notes after them.", "values": {"formation_energy_eV_per_atom": -2.542, "energy_above_hull_meV_per_atom": 67, "band_gap_eV": 1.09, "gap_is_direct": false, "least_direct_gap_eV": 1.14, "density_g_per_cm3": 8.53, "volume_Å3_per_atom": 11.7, "magnetic_order": "ferrimagnetic", "kind_of_order_is_decided_in_this_method": false, "net_moment_μB_per_formula_unit": 6.0, "band_gap_with_spin_orbit_eV": 0.63, "dimensions_of_bonding": 3, "is_polar": true, "nearest_neighbours_Å": {"Co–O": 1.89, "Ce–O": 2.25, "Cm–O": 2.31}, "neighbours": {"Ce": "8 O at 2.25 to 2.65 Å [1 more O at 3.26 Å]", "Co1": "6 O at 2.06 to 2.11 Å [CoO₆ octahedron, angles 85 to 93°]", "Co2": "6 O at 1.89 to 2.11 Å [CoO₆ octahedron, uneven bonds, angles 86 to 94°]", "Cm": "8 O at 2.31 to 2.74 Å [1 more O at 3.19 Å]", "O1 and O2": "2 Co at 2.06 to 2.11 Å, 2 Ce at 2.25 to 2.50 Å and 1 Cm at 2.71 to 2.74 Å", "O3": "2 Co at 1.89 and 2.07 Å (144° apart) and 2 Cm at 2.31 and 2.38 Å", "O4": "2 Co at 1.98 and 2.06 Å (143° apart) and 2 Ce at 2.27 and 2.34 Å", "O5 and O6": "2 Co at 2.01 to 2.07 Å (146 to 147° apart), 2 Cm at 2.32 to 2.59 Å and 1 Ce at 2.57 to 2.65 Å"}, "shortest_distances_of_other_pairs_Å": {"Co–Cm": 3.08, "Ce–Co": 3.09, "Co–Co": 3.76, "Cm–Cm": 3.77, "Ce–Ce": 3.79, "Ce–Cm": 3.88}, "lowest_mixture_of_other_formulas": [{"formula": "Co3O4", "space_group": "Fd-3m", "share_of_atoms": 0.35, "formation_energy_eV_per_atom": -1.309, "structure_is_from": "the Materials Project"}, {"formula": "CeO2", "space_group": "Fm-3m", "share_of_atoms": 0.3, "formation_energy_eV_per_atom": -3.768, "structure_is_from": "the Materials Project"}, {"formula": "Cm2O3", "space_group": "Ia-3", "share_of_atoms": 0.25, "formation_energy_eV_per_atom": -3.588, "structure_is_by_analogy": true}, {"formula": "CoO", "space_group": "P6_3mc", "share_of_atoms": 0.1, "formation_energy_eV_per_atom": -1.233, "structure_is_from": "the Materials Project"}], "energy_above_that_mixture_meV_per_atom": 67}, "structure": {"cell": {"a": 5.366, "b": 5.751, "c": 7.583, "beta": 90.25}, "sites": [["Ce", "2a", 0.2294, 0, 0.001], ["Co", "2a", 0.2509, 0.4262, 0.2491], ["Co", "2a", 0.2537, 0.4257, 0.7445], ["Cm", "2a", 0.2735, 0.8534, 0.4996], ["O", "2a", 0.0577, 0.7359, 0.1877], ["O", "2a", 0.0649, 0.7342, 0.8158], ["O", "2a", 0.1428, 0.4586, 0.5094], ["O", "2a", 0.365, 0.3865, 0.9914], ["O", "2a", 0.4352, 0.1207, 0.6977], ["O", "2a", 0.436, 0.1155, 0.295]], "relaxed_in": "r²SCAN+U (U = 1 eV on Ce and 2.3 eV on Co)", "before_relaxation": {"source": "a guess, made by putting other elements into another crystal's structure, with its cell estimated from like compounds, by learned potentials and a fit to DFT's volumes", "space_group": "Pmc2_1", "cell": {"a": 7.472, "b": 5.259, "c": 5.407}, "sites": [["Ce", "2a", 0, 0.2335, 0], ["Co", "4c", 0.2486, 0.2526, 0.4263], ["Cm", "2b", 0.5, 0.2677, 0.8572], ["O", "2a", 0, 0.3564, 0.3922], ["O", "2b", 0.5, 0.1582, 0.452], ["O", "4c", 0.1898, 0.0586, 0.732], ["O", "4c", 0.2895, 0.4382, 0.1205]]}}, "notes_on_the_results": {"notes": ["Through its 8 O, Ce shares faces with 2 Co, edges with 2 Ce, 4 Co and 2 Cm, and corners with 2 Ce, 2 Co and 4 Cm. Through its 6 O, each Co shares faces with 1 Ce and 1 Cm, edges with 2 Ce and 2 Cm, and corners with 1 Ce, 6 Co (Co–O–Co 141 to 147°) and 1 Cm. Through its 8 O, Cm shares faces with 2 Co, edges with 2 Ce, 4 Co and 2 Cm, and corners with 4 Ce, 2 Co and 2 Cm.", "The formation energy is relative to Ce's fitted energy, Co's fitted energy, antiferromagnetic distorted double hcp Cm and O₂'s fitted energy.", "The CoO in the mixture lies 4 meV per atom below its usual form, which is in space group Fm-3m (COD 1533087).", "No other structure of this formula was found to lie lower.", "The magnetic order is undecided, since the lowest states are too close to rank with confidence.", "Against the structure on which the magnetic orders were first compared, the lowest one's relaxation shifts atoms by up to 0.07 Å.", "Occupations of the f and d shells' natural orbitals, out of 1 for each spin, with U = 1 eV on Ce and 2.3 eV on Co: Ce, 0.10, 0.09, 0.08, 0.06 × 2, 0.03 × 2 in both spins; Co1, majority 1.00, 0.99 × 2, 0.98, 0.97 and minority 0.98, 0.97, 0.15, 0.14, 0.05; Co2, majority 1.00 × 2, 0.99 × 3 and minority 0.99, 0.42, 0.26, 0.15 × 2.", "The electrons with a U may settle in several states, and this is the lowest that a search found in this cell. The orbitals with a U have less symmetry than the starting structure, and the atoms were free to follow.", "The band gap runs from the top of the valence bands at the zone-boundary point k = (0.5, 0.5, 0) in the minority spin to the bottom of the conduction bands at a point near k = (0.28, 0.15, −0.5) in the other. The least direct gap within one spin lies at a point near k = (0.43, 0, 0.47). Here k is in the reciprocal axes of the conventional cell."]}, "run_times": {"relaxation_and_ground_state": ["r²SCAN+U single point, 14 runs (20 atoms, spin-polarised): from 52 s (24 k-points, light settings) to 13 min (54 k-points) on 4 vCPUs (Intel Xeon), summing to 64 min.", "r²SCAN+U single point, 27 runs (spin-polarised): from 53 s (20 atoms, 48 k-points) to 8.5 min (20 atoms, 392 k-points) on 16 vCPUs, summing to 1.9 h.", "r²SCAN+U search for the lowest filling of the orbitals, 7 runs (20 atoms, spin-polarised, light settings): from 75 s (12 k-points) to 16 min (18 k-points) on 4 vCPUs (Intel Xeon), summing to 66 min.", "r²SCAN+U relaxation, 11 runs (20 atoms, spin-polarised): from 6.8 min (180 k-points, 4 steps) to 99 min (168 k-points, 18 steps) on 16 vCPUs, summing to 5.2 h.", "r²SCAN+U single point with band energies, 4 runs (20 atoms, spin-polarised): from 66 s (24 k-points, bands at 21 k-points) to 2.8 min (72 k-points, bands at 101 k-points) on 16 vCPUs (Intel Xeon), summing to 7.3 min.", "r²SCAN+U+SOC single point with band energies, 2 runs (20 atoms, 24 k-points): 9.2 min (bands at 21 k-points) and 46 min (with a search for the band edges over many further k-points) on 16 vCPUs (Intel Xeon).", "Together these used 139 vCPU-hours."]}}